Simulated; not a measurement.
{"formula": "Ag4GeTe3", "space_group": "Cc", "property": "band gap", "method": {"name": "HSE06, without phonons or spin–orbit coupling, but for the values that name the coupling", "program": "dft", "known_error": "In our tests on 80 compounds of Cu or Ag, HSE06 missed the measured gap by 0.35 eV on average, and was usually too narrow."}, "notes": ["HSE06's band edges were sought on its k-mesh, at points where the ground state's bands lie at or near their edges, and where its own levels pointed to a narrower gap. So a place that symmetry doesn't fix is usually taken from those bands, and is only rough.", "The change that spin–orbit coupling makes to the gap is from HSE06 made self-consistent with it.", "Coordinates of k are in the reciprocal axes of the conventional cell."], "caution": "The crystal's structure or ground state is in some doubt; see the notes after the results.", "structure": {"cell": {"a": 12.791, "b": 7.196, "c": 8.959, "beta": 93.87}, "sites": [["Ag", "4a", 0, 0.1418, 0], ["Ag", "4a", -0.0002, 0.3263, 0.4339], ["Ag", "4a", 0.1186, 0.3488, 0.7925], ["Ag", "4a", 0.4102, 0.3475, 0.185], ["Ge", "4a", 0.2928, 0.2224, 0.4014], ["Te", "4a", 0.1002, 0.0463, 0.284], ["Te", "4a", 0.2215, 0.5061, 0.5564], ["Te", "4a", 0.3996, 0.0512, 0.6273]], "relaxed_in": "r²SCAN+rVV10", "starting_structure": "a calculated one from the Alexandria database"}, "values": {"band_gap_eV": 0.58, "gap_type": "indirect", "valence_top_at": "Γ", "conduction_bottom_at": "zone-boundary point k = (1, 0, 0)", "least_direct_gap_eV": 0.69, "least_direct_gap_at": "near k = (0.95, 0.28, 0.28)", "band_gap_with_spin_orbit_eV": 0.47, "least_direct_gap_with_spin_orbit_eV": 0.6}, "ground_state": {"method": "r²SCAN+rVV10", "program": "dft", "energy_above_hull_meV_per_atom": 88, "band_gap_eV": 0.31, "band_gap_with_spin_orbit_eV": 0.26, "magnetic_order": "none"}, "notes_on_the_results": {"notes": ["The coupling changes the ground state's gap by at most a third, and on average narrows its direct gaps by under a third of the least one, so the bands are taken not to be inverted by it.", "The remaining notes are on the crystal's structure and ground state.", "The ground state's band edges weren't searched for again with spin–orbit coupling, so its gap with that may be too wide."]}, "run_times": {"this_property": ["HSE06 single point with band energies, 3 runs (16 atoms): from 42 s (15 k-points, bands at 6 k-points) to 82 s (36 k-points, bands at 4 k-points) on 16 vCPUs (AMD EPYC), summing to 3.4 min.", "HSE06 single point, 3 runs (16 atoms): from 25 s (15 k-points) to 57 s (30 k-points) on 16 vCPUs (AMD EPYC), summing to 2.3 min.", "HSE06+SOC single point with band energies, 3 runs (16 atoms, 30 k-points): from 6.8 min (bands at 2 k-points) to 12 min (bands at 15 k-points) on 32 vCPUs (AMD EPYC), summing to 30 min.", "Together these used 17 vCPU-hours."]}}